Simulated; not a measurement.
{"formula": "PbHfO3", "space_group": "Pbam", "property": "the electronic and static permittivities, Born charges and optical vibrations at Γ", "method": {"name": "a repeat of the dielectric response, starting from the crystal as relaxed in r²SCAN", "program": "VASP 6.6.1", "run_in": "r²SCAN", "the_first_calculation_was_run_in": "r²SCAN", "as_run": ["VASP calculated the response to a field from finite fields, and the vibrations at Γ from displacements in r²SCAN, for the crystal as our DFT code relaxed it."], "by_quantity": ["birefringence: r²SCAN, of the electrons alone, at long wavelengths; in size", "refractive index: r²SCAN, of the electrons alone, at long wavelengths"], "the_first_calculation_in_general": "Perturbation theory gives the electronic permittivity and, except in most magnets, the Born charges. Where it can't take the ground state's functional, another stands in. Harmonic vibrations give the ions' part. Against measurements, r²SCAN's electronic permittivity was typically 5% off (HSE06's 2%), at worst 31% high or 66% low, and the top frequency 3%. Across 120 crystals, r²SCAN's static permittivity was typically 4% off below 20, and 21% above. Our DFT code gives the electrons' response and force constants. A repeat uses VASP. Our own scripts take slopes where runs give only forces or Berry phases, impose symmetry and sum rules, find the modes, and apply Gonze and Lee's formulas.", "caveats": ["VASP's response to a field is on a fixed k-mesh, and unlike our DFT code's has no test of its own error."]}, "notes": ["VASP calculated the response to a field from finite fields, and the vibrations at Γ from displacements in r²SCAN, for the crystal as our DFT code relaxed it.", "VASP's response to a field is on a fixed k-mesh, and unlike our DFT code's has no test of its own error. We set its finite fields up to 2.5 times as strong as those from which VASP warns of tunnelling."], "values": {"electronic_permittivity": 5.48, "static_permittivity": 82.6, "refractive_index": 2.341, "birefringence": 0.042, "lowest_optical_vibration_at_Γ_in_cm⁻¹": 32, "highest_vibration_at_Γ_without_the_longitudinal_shift_in_cm⁻¹": 812, "highest_vibration_at_Γ_with_the_longitudinal_shift_in_cm⁻¹": 812}, "structure": {"cell": {"a": 5.87, "b": 11.734, "c": 8.187}, "sites": [["Pb", "4g", 0.2062, 0.1301, 0], ["Pb", "4h", 0.1994, 0.1246, 0.5], ["Hf", "8i", 0.2413, 0.3762, 0.2504], ["O", "4e", 0, 0, 0.2927], ["O", "4f", 0, 0.5, 0.2683], ["O", "4g", 0.2039, 0.9017, 0], ["O", "4h", 0.2273, 0.8465, 0.5], ["O", "8i", 0.0286, 0.2394, 0.2221]], "relaxed_in": "r²SCAN", "starting_structure": "a measured one from the Crystallography Open Database"}, "notes_on_the_results": {"notes": ["Electronic permittivity ε∞, with the ions held: 5.37 along a, 5.57 along b and 5.50 along c, with a mean of 5.48. Well below the gap and above the vibrations, the mean gives a refractive index of 2.341, and the birefringence is 0.042.", "Born charges in e, as means over directions, with their range over an element's sites: Pb +3.44 to +3.53, Hf +5.61, O −3.08 to −3.02.", "Static permittivity, with the ions free and the cell held: 43.1 along a, 117 along b and 87.8 along c, with a mean of 82.6. Of the 77.1 that the ions add to the mean, 19.8 comes from the vibration at 62 cm⁻¹ (kinetic energy 47% Pb, 30% O and 24% Hf), 15.2 from that at 46 cm⁻¹ (81% Pb and 12% O) and 7.43 from that at 53 cm⁻¹ (74% Pb and 16% Hf). The polar vibrations' mean frequency, weighted by what each adds and taken over inverse squares, is 66 cm⁻¹.", "Optical vibrations at Γ, without the longitudinal shift, run from 32 to 812 cm⁻¹, and number 117. The lowest one's kinetic energy is 84% Pb and 10% O, and the highest one's 100% O. With the field that a long polar wave brings, the polar vibrations reach 787 cm⁻¹ at most, so the highest frequency is still the 812 of one that isn't polar."]}, "run_times": {"this_calculation": ["VASP, r²SCAN finite-field permittivity and Born charges with their ground state (40 atoms, 24 k-points): 3.4 h on 16 vCPUs (Intel Xeon).", "VASP, r²SCAN forces in one displaced cell for Γ phonons, 34 runs (40 atoms, 16 k-points): 6.4 to 27 min each on 16 vCPUs, summing to 7.2 h.", "Together these used 170 vCPU-hours."]}}